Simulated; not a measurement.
{"formula": "Cs3Pu2ZrS6", "space_group": "C2/m", "property": "magnetic ground state among collinear orders", "method": {"name": "r²SCAN+rVV10", "program": "dft", "known_error": "On compounds of Ce, Yb and the actinides in our tests, it told rightly whether a magnet has a net moment or is an antiferromagnet in 29 of 41, and gave moments to 30 of 43 that have no magnetic order."}, "notes": ["The moments are spins alone, and a site's is that within a sphere whose radius is about 0.4 of its atom's shortest bond.", "A label such as S1 counts that element's sites, in the structure's order.", "The values with spin–orbit coupling rest on a further run, with no atom moved and the spins started along c. All the others leave it out. A small change in an actinide's spin doesn't show that the coupling matters little.", "A partly filled 5f shell has several states in r²SCAN, and a calculation can end in one that is up to 0.1 eV per atom above the lowest, with another gap and another ranking of the magnetic orders. In our tests, r²SCAN's volumes for metals with moments on plutonium ran from 6% too small to 10% too large.", "The moments on plutonium are the spins alone, without the orbital moment, which opposes the spin and is usually as large or larger. The real moments on plutonium, and their order, may be quite different, and in many such metals they vanish. With five 5f electrons plutonium's real moment is about 1 μB at most, and with six it is zero, so a larger spin here doesn't mean a larger real moment.", "DFT can miss strong correlation in the 5f bands of plutonium, so the real states at the Fermi level may be quite different.", "r²SCAN+rVV10 can give a metal moments that are too large, or that the real one lacks, and can choose the wrong order."], "caution": "Some of these results are doubtful; see the notes after them.", "structure": {"cell": {"a": 6.987, "b": 12.232, "c": 8.332, "beta": 106.47}, "sites": [["Cs", "2a", 0, 0, 0], ["Cs", "4g", 0, 0.3295, 0], ["Pu", "4h", 0, 0.1661, 0.5], ["Zr", "2d", 0, 0.5, 0.5], ["S", "4i", 0.2467, 0, 0.6842], ["S", "8j", 0.2164, 0.3444, 0.6817]], "relaxed_in": "r²SCAN+rVV10", "starting_structure": "a calculated one from the Alexandria database"}, "values": {"magnetic_order": "antiferromagnetic", "kind_of_order_is_decided_in_this_method": false, "net_moment_μB_per_formula_unit": 0.0, "site_moments_μB": {"Pu": [4.88, -4.88], "Zr": [0.21, -0.21], "S1": [0.04, -0.04], "S2": [0.04, -0.04]}, "with_spin_orbit": {"sizes_of_spin_moments_μB": {"Pu": 4.67, "Zr": 0.23}}, "without_it_on_the_same_k_points": {"sizes_of_spin_moments_μB": {"Pu": 4.88, "Zr": 0.21}}, "list_of_orders": [{"order": "the ground state's order (spins opposed in none of the Pu–Pu pairs at 4.06 Å and all at 8.33 Å)", "energy_meV_per_magnetic_atom": -0.4}, {"order": "parallel spins", "energy_meV_per_magnetic_atom": 0}, {"order": "spins opposed in 2/3 of the Pu–Pu pairs at 4.06 Å and half at 8.33 Å", "energy_meV_per_magnetic_atom": 24}, {"order": "spins opposed in 1/3 of the Pu–Pu pairs at 4.06 Å and all at 8.33 Å", "energy_meV_per_magnetic_atom": 26}, {"order": "spins opposed in all of the Pu–Pu pairs at 4.06 Å and all at 8.33 Å", "energy_meV_per_magnetic_atom": 48}]}, "ground_state": {"method": "r²SCAN+rVV10", "program": "dft", "energy_above_hull_meV_per_atom": 30}, "notes_on_the_results": {"notes": ["By their coarse meshes of k-points, the list's energies can be several meV off.", "The magnetic order is undecided, since the lowest states are too close to rank with confidence. One of them has a net moment of 11.0 μB per formula unit, and the values are for another. Spins are parallel out to 8.17 Å, and opposed in all of the Pu–Pu pairs at 8.33 Å and in all at 9.23 Å. The spins form alternating (001) layers, 8.0 Å apart.", "This is the lowest state found from 11 collinear starts. The list's distances and energies, per Pu, are from rougher runs with fewer k-points, on the structure relaxed from parallel spins. With the full k-points, and relaxed only where that promised a gain, this state lies 0.3 meV per Pu below parallel spins. Relaxing this order promised next to no gain, so its structure is the one to which the parallel start relaxed. The list leaves out further states, from +27 up."]}}